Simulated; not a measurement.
{"formula": "CaAl2", "space_group": "Imma", "property": "plasma frequency and Fermi velocity", "method": {"name": "r²SCAN", "program": "The DFT code and BoltzTraP2 26.3.1", "known_error": "In our tests on 28 metals, its plasma frequencies missed the measured ones by 13% in the median and were mostly too high, most of all in the magnets Fe and FeSn, at 1.7 and 2.6 times the measured."}, "notes": ["BoltzTraP2 interpolated the bands from 4721 irreducible k-points. The sums over the Fermi surface are at 300 K, without spin–orbit coupling. The plasma frequency is Drude's, unscreened. All electrons are taken to have one mean free path λ, which isn't calculated. Correlations that make electrons heavier are left out."], "structure": {"cell": {"a": 4.626, "b": 7.455, "c": 7.868}, "sites": [["Ca", "4e", 0, 0.25, 0.0444], ["Al", "8h", 0, 0.0598, 0.6618]], "relaxed_in": "r²SCAN", "starting_structure": "a calculated one from the Alexandria database"}, "values": {"plasma_frequency_eV": 3.37, "rms_fermi_velocity_1e5_m_per_s": 5.69, "resistivity_times_mean_free_path_1e-16_ohm_m2": 26.4, "lowest_plasma_frequency_eV": 2.51, "highest_plasma_frequency_eV": 3.9, "resistivity_times_mean_free_path_along_best_axis_1e-16_ohm_m2": 21.4, "resistivity_times_mean_free_path_along_worst_axis_1e-16_ohm_m2": 41.0}, "ground_state": {"method": "r²SCAN", "program": "dft", "energy_above_hull_meV_per_atom": 32, "magnetic_order": "none"}, "notes_on_the_results": {"notes": ["The plasma frequency is 3.90 eV along a, 3.54 along c and 2.51 along b, with a root mean square of 3.37. On their own k-mesh, these sums have 0.30 states per eV and atom at the Fermi level.", "The resistivity times λ is 21.4 × 10⁻¹⁶ Ω m² along a, 23.5 along c and 41.0 along b, with a harmonic mean of 26.4.", "The remaining notes are on the crystal's structure and ground state.", "The crystal lies 32 meV per atom above another structure of this formula, a measured one (COD 1010450) in space group Fd-3m."]}, "run_times": {"this_property": ["r²SCAN single point with band energies (6 atoms, 360 k-points, bands at 106 k-points): 17 s on 4 vCPUs (Intel Xeon).", "r²SCAN single point with band energies, 9 runs (6 atoms, 360 k-points): from 6 s (bands at 231 k-points) to 29 s (bands at 2,360 k-points) on 16 vCPUs, summing to 1.7 min.", "BoltzTraP2, band interpolation and Boltzmann transport, 4 runs (6 atoms, 5 bands): from 4 s (106 irreducible k-points) to 12 s (1,619 irreducible k-points) on 4 vCPUs (AMD EPYC), summing to 26 s.", "BoltzTraP2, band interpolation and Boltzmann transport (6 atoms, 5 bands, 4,721 irreducible k-points): 70 s on 32 vCPUs (AMD EPYC).", "Together these used 68 vCPU-minutes."]}}